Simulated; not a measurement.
{"formula": "Eu3Gd(PO4)4", "space_group": "Cm", "property": "electric field gradients and quadrupole couplings", "method": {"name": "r²SCAN", "program": "dft", "known_error": "In our tests on 74 crystals, none a known magnet or with a U, 83 quadrupole couplings lay typically 10% from the measured ones, but small ones can be far off, and in four salts with nearly degenerate d orbitals Fe's Mössbauer splittings were mostly 1.6 to 3 times too large."}, "notes": ["The gradients are for atoms at rest. Vzz is the tensor's principal value of largest size. A coupling is the size of eQVzz/h, for the isotope's tabulated quadrupole moment Q (Stone, IAEA, INDC(NDS)-0833, 2021). A site's number counts its element's sites in the structure's order.", "Spin–orbit coupling is left out, which can move the gradients at and beside Eu and Gd. In our tests it moved some heavy elements' by next to nothing, and Bi's in Bi₂Se₃ by over half.", "The gradient at Gd is less sure than the known error says: in our tests on three metals, Gd's was 0.4 to 1.6 times the measured one.", "The gradients are those of the magnetic state, whose order, uneven filling of the orbitals or slight distortion can give a site a gradient or an asymmetry that the structure's symmetry forbids. Where it makes a site's atoms differ, the largest is given. An NQR line leaves out the hyperfine field of that order, which would split it.", "The remaining notes are on the crystal's structure and ground state.", "r²SCAN puts Eu's filled 4f levels too high, which narrows the gap of a compound of divalent Eu or closes it, and its volume can be 5% too small. It also binds trivalent Eu too weakly, by about 0.6 eV for each Eu atom beyond its usual error, in our test against measurement.", "Beside the open 4f shell of trivalent Ce, Eu or Yb, the gap in r²SCAN usually opens at the 4f levels, and was 4 to 8 times too narrow in our tests on five oxides.", "r²SCAN can choose the wrong magnetic order, or give one to a crystal that really has none."], "caution": "Some of these results are doubtful; see the notes after them.", "values": {"sites": {"Eu1": {"Vzz_1e21_V_per_m2": null}, "Eu2": {"Vzz_1e21_V_per_m2": null}, "Eu3": {"Vzz_1e21_V_per_m2": null}, "Gd": {"Vzz_1e21_V_per_m2": -8.59, "asymmetry": 0.02, "isotope": "155Gd", "quadrupole_coupling_size_MHz": 264, "highest_NQR_line_MHz": 132}, "P1": {"Vzz_1e21_V_per_m2": 0.83, "asymmetry": 0.99}, "P2": {"Vzz_1e21_V_per_m2": -0.93, "asymmetry": 0.39}, "P3": {"Vzz_1e21_V_per_m2": -0.88, "asymmetry": 0.94}, "P4": {"Vzz_1e21_V_per_m2": -0.97, "asymmetry": 0.61}, "O1": {"Vzz_1e21_V_per_m2": 8.72, "asymmetry": 0.17, "Vzz_axis": "along a (towards a neighbouring P)", "isotope": "17O", "quadrupole_coupling_size_MHz": 5.4, "highest_NQR_line_MHz": 1.61}, "O2": {"Vzz_1e21_V_per_m2": 8.3, "asymmetry": 0.3, "Vzz_axis": "along c (towards a neighbouring P)", "isotope": "17O", "quadrupole_coupling_size_MHz": 5.14, "highest_NQR_line_MHz": 1.52}, "O3": {"Vzz_1e21_V_per_m2": 8.72, "asymmetry": 0.17, "Vzz_axis": "along c (towards a neighbouring P)", "isotope": "17O", "quadrupole_coupling_size_MHz": 5.4, "highest_NQR_line_MHz": 1.61}, "O4": {"Vzz_1e21_V_per_m2": 8.58, "asymmetry": 0.32, "Vzz_axis": "along a (towards a neighbouring P)", "isotope": "17O", "quadrupole_coupling_size_MHz": 5.31, "highest_NQR_line_MHz": 1.56}, "O5": {"Vzz_1e21_V_per_m2": 8.67, "asymmetry": 0.14, "Vzz_axis": "along a (towards a neighbouring P)", "isotope": "17O", "quadrupole_coupling_size_MHz": 5.37, "highest_NQR_line_MHz": 1.6}, "O6": {"Vzz_1e21_V_per_m2": 8.59, "asymmetry": 0.3, "Vzz_axis": "along c (towards a neighbouring P)", "isotope": "17O", "quadrupole_coupling_size_MHz": 5.32, "highest_NQR_line_MHz": 1.57}, "O7": {"Vzz_1e21_V_per_m2": 8.66, "asymmetry": 0.15, "Vzz_axis": "along c (towards a neighbouring P)", "isotope": "17O", "quadrupole_coupling_size_MHz": 5.36, "highest_NQR_line_MHz": 1.6}, "O8": {"Vzz_1e21_V_per_m2": 8.32, "asymmetry": 0.27, "Vzz_axis": "along a (towards a neighbouring P)", "isotope": "17O", "quadrupole_coupling_size_MHz": 5.15, "highest_NQR_line_MHz": 1.52}, "O9": {"Vzz_1e21_V_per_m2": 8.93, "asymmetry": 0.09, "Vzz_axis": "towards a neighbouring P", "isotope": "17O", "quadrupole_coupling_size_MHz": 5.53, "highest_NQR_line_MHz": 1.66}, "O10": {"Vzz_1e21_V_per_m2": 8.68, "asymmetry": 0.13, "Vzz_axis": "towards a neighbouring P", "isotope": "17O", "quadrupole_coupling_size_MHz": 5.38, "highest_NQR_line_MHz": 1.61}, "O11": {"Vzz_1e21_V_per_m2": 8.26, "asymmetry": 0.27, "Vzz_axis": "towards a neighbouring P", "isotope": "17O", "quadrupole_coupling_size_MHz": 5.12, "highest_NQR_line_MHz": 1.51}, "O12": {"Vzz_1e21_V_per_m2": 8.63, "asymmetry": 0.08, "Vzz_axis": "towards a neighbouring P", "isotope": "17O", "quadrupole_coupling_size_MHz": 5.34, "highest_NQR_line_MHz": 1.6}}}, "structure": {"cell": {"a": 9.32, "b": 7.027, "c": 9.319, "beta": 97.85}, "sites": [["Eu", "2a", 0, 0, 0], ["Eu", "2a", 0.1244, 0, 0.6264], ["Eu", "2a", 0.4985, 0, 0.5019], ["Gd", "2a", 0.6262, 0, 0.1275], ["P", "2a", 0.2513, 0, 0.2512], ["P", "2a", 0.3765, 0, 0.8781], ["P", "2a", 0.7497, 0, 0.7531], ["P", "2a", 0.8749, 0, 0.3767], ["O", "2a", 0.2128, 0, 0.8871], ["O", "2a", 0.2437, 0, 0.416], ["O", "2a", 0.3854, 0, 0.7143], ["O", "2a", 0.4162, 0, 0.2444], ["O", "2a", 0.7112, 0, 0.3854], ["O", "2a", 0.7427, 0, 0.9179], ["O", "2a", 0.8838, 0, 0.2131], ["O", "2a", 0.9143, 0, 0.7453], ["O", "4b", 0.1742, 0.1734, 0.1748], ["O", "4b", 0.173, 0.3271, 0.6758], ["O", "4b", 0.4537, 0.3283, 0.4555], ["O", "4b", 0.4551, 0.172, 0.9565]], "relaxed_in": "r²SCAN", "starting_structure": "a guess, made by putting other elements into another crystal's structure, and relaxing or resizing it with learned potentials"}, "ground_state": {"method": "r²SCAN", "program": "dft", "energy_above_hull_meV_per_atom": 3, "magnetic_order": "ferromagnetic", "kind_of_order_is_decided_in_this_method": false}, "notes_on_the_results": {"notes": ["In 10²¹ V/m², Vzz comes out as +4.8 (asymmetry 0.52) at Eu1, −3.78 (asymmetry 0.86) at Eu2 and +4.02 (asymmetry 0.93) at Eu3. That isn't given as a value, since the f shell isn't half full, and this calculation can't be relied on for which of its orbitals are filled.", "By Löwdin's projections, O1's p orbital along the axis of Vzz holds 1.54 electrons, and the two across it 1.76 each on average; O3's p orbital along the axis of Vzz holds 1.54 electrons, and the two across it 1.76 each on average; O9's p orbital along the axis of Vzz holds 1.54 electrons, and the two across it 1.76 each on average. These counts move charge from anions to cations, so they compare only between sites with like neighbours, and to about 0.03 electron. In our tests such counts followed large changes of a gradient, but not always those of about 10%.", "Where the asymmetry is near 1, Vzz's sign and axis say little.", "The remaining notes are on the crystal's structure and ground state.", "Its Eu has a moment of about 6 μB, which marks it as trivalent, or nearly so. The real trivalent ion has no moment in its ground state, since its orbital moment, which is left out here, cancels its spin. r²SCAN also puts its one empty majority-spin 4f level at or just above the Fermi level, which closes any real gap or makes it far too narrow.", "The magnetic order is undecided, since the lowest states are too close to rank with confidence."]}, "run_times": {"this_property": ["r²SCAN single point with electric field gradients (24 atoms, 128 k-points, spin-polarised): 4.1 min on 16 vCPUs (Intel Xeon).", "r²SCAN single point (24 atoms, 128 k-points, spin-polarised): 3.9 min on 16 vCPUs (Intel Xeon).", "Together these used 2.1 vCPU-hours."]}}